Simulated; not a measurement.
{"material": "amorphous SiO₂/largely crystalline HfO₂ with an oxide layer of 50% Al and 50% Ce, at 10.9×10¹⁴ cations/cm²", "family": "thinner and thicker dipole layers between amorphous silica and largely crystalline hafnia", "design": {"dopant": "Al", "codopant": "Ce", "share": 50, "cations": 12}, "added_cations_1e14_per_cm2": {"Al": 5.44, "Ce": 5.44}, "method": "Learned potentials made this structure. NEP89 quenched the two films, and PET-MAD relaxed them, and then, with every mass set to 25 u, melted the middle of the stack at 5000 K, held it at 3200 K for 4.5 ps, cooled it to 1400 K in 9 ps and then to 100 K, and relaxed it. r²SCAN at 500 eV (PAW, Γ point, dipole correction) then relaxed it for up to 12 steps, towards 0.12 eV/Å. Atoms tagged 0 stayed where the potentials put them, and those tagged 2 moved as one body. The undoped stacks' and crystalline oxides' values were calculated beforehand in the DFT code, with the same PAW files. A threshold shift is the vacuum step of a blank, which is the same stack with a layer of HfO₂, less this stack's. The blank's layer has as many cations as this one. What HSE06 adds to the blank is taken from a blank with eight. No cell was tested for whether bonds still join the silica to the hafnia.", "check_against_measurements": "At this dose the method failed its check. With La, Al and Y, mean shifts from the blank were 0.37 V off, where predicting no shift gives 0.29, though the three came out in the measured order. From the stack with no layer, which wasn't the check's zero, they were 0.20 V off. The measured values were interpolated or scaled from other doses, and the other elements and quantities are unchecked at this one. Measured with Al alone, in other stacks: +40 mV for each 10¹⁴/cm² (Suarez-Segovia et al., IEEE Electron Device Letters), and +0.12 V for 0.56 nm of its oxide (Zheng et al., IEEE Transactions on Electron Devices, 2022). No measured shift was compared for Ce.", "limits": "There is no silicon channel, gate metal or fixed charge, and the layer was put at the interface by hand. The potentials have no explicit long-range electrostatics. PET-MAD's energies favour large dipoles more than r²SCAN's do, so it probably exaggerates differences between layers. The slab's free faces can set its gap. The melt's height is fixed by an assumed volume for each oxide, which the added thickness mostly repeats.", "note": "This is one small glass. Its step scatters from glass to glass by 0.6 to 1.2 V, depending on the layer, so only the mean of many is a prediction. A state's shares are as the DFT code divides it among the atoms, and another division would give other shares.", "zero_of_the_shifts": "The blank only adds HfO₂ to HfO₂, which should shift nothing, yet its vacuum step lies 0.41 ± 0.05 V from that of the stack with no layer, for an unknown cause. So the zero of these shifts is unsure by about that much, and those from the blank were mostly more negative than the measured ones.", "threshold_shift_of_all_cells_V": {"mean": -0.475, "standard_error": 0.065, "cells": 122, "mean_from_the_stack_with_no_layer": -0.058}, "r2SCAN": {"vacuum_step_hafnia_less_silica_eV": -0.968, "slab_gap_eV": 0.984, "highest_filled_state_shares": {"Si": 0.0, "O": 0.93, "Hf": 0.05, "Ce": 0.02, "Al": 0.0}, "lowest_empty_state_shares": {"Si": 0.0, "O": 0.03, "Hf": 0.0, "Ce": 0.97, "Al": 0.0}, "threshold_shift_V": -1.003, "largest_force_left_eV_per_angstrom": 0.845, "dopants": {"Al": {"effective_coordination_number": 4.01, "oxygen_bond_angstrom": 1.767, "share_of_its_oxygens_on_Si": 0.33, "share_of_its_oxygens_on_Hf": 0.52}, "Ce": {"effective_coordination_number": 4.42, "oxygen_bond_angstrom": 2.199, "share_of_its_oxygens_on_Si": 0.56, "share_of_its_oxygens_on_Hf": 0.41}}, "Si_O_Si_bridges": 39, "oxygens_on_one_Si": 18, "O_O_bonds": 0}, "structure_from_the_learned_potentials": {"cell_angstrom": [10.5, 10.5, 30.0], "elements": "Si O Si O O Si Si O Si O O O O Si O Si O O O O Si O Si O O Si Si Si O O O O Si O O Si O O O Si O O O Si O Si O O O O O O O Si Si O O O O O O O Si Si Si O Si O O Si O O O Hf O O O Hf Hf O Hf O O O O O O O O O O Hf O O O Hf O O O Hf O O O O O Hf O O O Hf O Hf O Hf Hf O Hf O O O O O Hf Hf O Hf Hf O O O Hf O Hf Hf O O Hf O O O Hf O Hf Hf O Ce O Al O O Al Ce O O Ce O O Al O O O O Al O O Ce Al O Al O O O Ce Ce O O O", "tags": "000011000110111111111010000111101010110101001101010011001110000000001100122111212212122122211111112122112221221221221211122211112212211221222111111111111111111111111111111111111", "positions_angstrom": [[4.75, 7.036, 8.516], [2.42, 5.132, 5.77], [0.911, 1.338, 6.035], [9.968, 1.146, 5.266], [7.188, 1.472, 12.34], [7.86, 6.313, 8.798], [4.015, 5.354, 6.148], [6.361, 6.863, 8.726], [9.177, 10.267, 5.699], [0.094, 8.292, 10.009], [6.522, 8.527, 15.015], [8.077, 5.046, 7.869], [0.967, 4.472, 17.586], [3.519, 0.595, 10.44], [8.232, 5.805, 10.375], [0.695, 7.461, 15.584], [3.712, 1.573, 11.697], [9.812, 8.179, 15.14], [4.454, 0.885, 9.163], [2.352, 8.552, 9.172], [1.28, 4.675, 9.165], [4.184, 5.686, 7.757], [3.173, 8.229, 10.536], [8.884, 2.545, 7.981], [4.571, 6.675, 5.36], [6.017, 2.934, 6.123], [1.333, 4.062, 6.364], [7.114, 2.292, 10.935], [2.21, 7.665, 11.745], [4.167, 3.472, 16.616], [3.865, 9.602, 10.983], [9.097, 10.41, 7.339], [1.142, 3.818, 11.864], [2.568, 8.235, 5.379], [9.588, 7.951, 12.29], [8.727, 3.839, 7.007], [0.565, 10.212, 11.919], [6.992, 1.195, 9.698], [7.56, 3.459, 5.918], [6.316, 7.605, 13.643], [10.188, 4.301, 6.37], [1.985, 0.778, 9.964], [1.618, 2.688, 5.529], [0.97, 7.788, 8.732], [1.333, 6.233, 8.841], [0.643, 0.897, 10.859], [4.386, 8.223, 7.456], [0.626, 2.308, 11.65], [6.209, 0.022, 7.375], [9.865, 0.778, 9.798], [0.701, 8.116, 7.197], [10.209, 9.089, 5.178], [2.047, 4.253, 10.527], [7.098, 1.889, 13.943], [6.171, 10.5, 5.745], [0.667, 1.459, 7.635], [8.667, 7.669, 8.697], [5.435, 2.022, 14.208], [4.243, 7.119, 10.051], [5.818, 1.536, 5.283], [7.659, 10.104, 5.169], [1.819, 3.884, 7.885], [4.148, 8.184, 5.833], [5.887, 1.155, 8.484], [1.2, 8.951, 5.893], [4.926, 4.071, 5.73], [9.696, 1.158, 8.225], [5.078, 9.391, 5.243], [10.215, 4.344, 9.396], [9.237, 4.542, 10.681], [1.77, 10.483, 5.905], [5.759, 2.565, 7.693], [10.462, 10.13, 19.951], [4.377, 2.435, 24.407], [0.377, 9.438, 22.819], [8.109, 7.515, 17.694], [5.959, 1.961, 20.374], [6.692, 8.211, 18.979], [7.043, 7.685, 23.304], [9.711, 4.168, 21.253], [4.38, 5.933, 24.406], [3.234, 0.685, 24.829], [8.969, 2.276, 19.689], [5.676, 7.683, 24.776], [1.677, 8.096, 21.072], [0.379, 5.937, 22.818], [5.628, 9.437, 22.82], [2.35, 1.67, 16.434], [0.424, 4.184, 24.773], [8.153, 2.435, 23.015], [8.156, 5.935, 23.013], [0.072, 3.736, 19.549], [5.869, 4.854, 18.968], [0.285, 5.862, 19.793], [0.147, 2.921, 15.358], [2.588, 3.143, 17.998], [8.601, 4.908, 18.847], [2.907, 0.566, 21.218], [8.484, 4.185, 24.826], [4.242, 1.469, 15.748], [5.625, 2.436, 22.82], [3.236, 7.686, 24.828], [5.379, 9.65, 19.76], [2.839, 8.818, 18.626], [0.374, 2.434, 22.816], [9.629, 2.434, 24.403], [3.233, 4.186, 24.831], [3.666, 6.444, 16.005], [5.675, 4.184, 24.776], [9.632, 9.434, 24.407], [6.92, 7.038, 20.574], [9.628, 5.934, 24.404], [0.427, 0.686, 24.775], [7.249, 3.382, 19.507], [1.792, 4.185, 23.303], [2.906, 9.436, 23.016], [3.452, 9.176, 20.434], [5.628, 5.934, 22.819], [9.3, 7.798, 21.168], [7.66, 10.104, 18.407], [4.03, 4.201, 21.334], [8.486, 0.687, 24.831], [4.379, 9.435, 24.405], [7.042, 0.685, 23.305], [3.948, 1.82, 18.858], [8.899, 5.915, 20.851], [4.873, 5.329, 17.186], [4.087, 7.264, 20.557], [2.903, 2.436, 23.018], [2.906, 5.934, 23.016], [5.828, 0.845, 18.644], [5.676, 0.687, 24.778], [1.792, 0.684, 23.301], [5.19, 5.65, 20.734], [1.992, 8.129, 14.845], [8.154, 9.435, 23.022], [1.794, 7.685, 23.302], [3.343, 5.077, 18.566], [8.485, 7.682, 24.83], [0.426, 7.686, 24.774], [7.042, 4.185, 23.302], [5.172, 0.136, 16.871], [9.517, 0.654, 18.684], [3.904, 2.299, 20.877], [1.963, 3.164, 20.021], [4.161, 8.66, 15.953], [7.125, 6.231, 13.815], [7.622, 4.956, 14.876], [8.454, 3.168, 10.824], [9.088, 5.217, 15.947], [8.182, 5.8, 17.348], [4.432, 3.358, 12.478], [9.987, 0.249, 16.695], [6.73, 5.241, 16.415], [1.923, 6.768, 18.849], [10.29, 4.761, 11.914], [7.61, 3.395, 14.143], [0.577, 1.629, 16.377], [7.74, 0.716, 14.83], [5.876, 3.314, 10.901], [0.763, 7.436, 17.192], [4.662, 7.6, 13.703], [0.097, 8.889, 21.109], [0.926, 5.892, 15.033], [0.498, 2.054, 18.152], [2.927, 6.272, 13.855], [0.64, 8.498, 11.717], [6.882, 2.311, 17.871], [0.208, 4.524, 15.943], [2.199, 4.098, 13.031], [6.782, 8.304, 12.237], [5.343, 7.436, 17.77], [8.338, 8.431, 10.822], [8.319, 9.423, 15.907], [7.04, 4.5, 21.23], [3.64, 10.297, 14.882], [4.587, 4.947, 13.711]]}, "structure_after_r2SCAN": {"cell_angstrom": [10.5, 10.5, 30.0], "elements": "Si O Si O O Si Si O Si O O O O Si O Si O O O O Si O Si O O Si Si Si O O O O Si O O Si O O O Si O O O Si O Si O O O O O O O Si Si O O O O O O O Si Si Si O Si O O Si O O O Hf O O O Hf Hf O Hf O O O O O O O O O O Hf O O O Hf O O O Hf O O O O O Hf O O O Hf O Hf O Hf Hf O Hf O O O O O Hf Hf O Hf Hf O O O Hf O Hf Hf O O Hf O O O Hf O Hf Hf O Ce O Al O O Al Ce O O Ce O O Al O O O O Al O O Ce Al O Al O O O Ce Ce O O O", "tags": "000011000110111111111010000111101010110101001101010011001110000000001100122111212212122122211111112122112221221221221211122211112212211221222111111111111111111111111111111111111", "positions_angstrom": [[4.75, 7.036, 8.516], [2.42, 5.132, 5.77], [0.911, 1.338, 6.035], [9.968, 1.146, 5.266], [6.609, 2.016, 12.269], [7.861, 6.312, 8.81], [4.015, 5.354, 6.148], [6.361, 6.863, 8.726], [9.177, 10.267, 5.699], [0.143, 8.349, 10.026], [6.077, 9.198, 14.667], [8.077, 5.046, 7.869], [0.294, 5.135, 17.265], [3.458, 0.624, 10.357], [8.25, 5.81, 10.378], [0.382, 8.002, 15.027], [3.7, 1.739, 11.482], [9.434, 8.728, 14.98], [4.421, 0.836, 9.084], [2.372, 8.565, 9.066], [1.286, 4.669, 9.18], [4.184, 5.686, 7.757], [3.133, 8.267, 10.458], [8.884, 2.545, 7.981], [4.571, 6.675, 5.36], [6.017, 2.934, 6.123], [1.333, 4.062, 6.364], [6.999, 2.521, 10.779], [2.125, 7.605, 11.554], [3.553, 4.27, 16.208], [3.745, 9.654, 10.98], [9.097, 10.41, 7.339], [1.111, 3.77, 11.926], [2.568, 8.235, 5.379], [9.533, 7.857, 12.243], [8.727, 3.839, 7.007], [0.32, 10.246, 11.917], [6.953, 1.254, 9.721], [7.56, 3.459, 5.918], [5.978, 8.209, 13.31], [10.188, 4.301, 6.37], [1.895, 0.747, 9.956], [1.618, 2.688, 5.529], [0.97, 7.788, 8.732], [1.333, 6.226, 8.866], [0.555, 0.885, 10.847], [4.386, 8.223, 7.456], [0.575, 2.296, 11.639], [6.209, 0.022, 7.375], [9.788, 0.784, 9.79], [0.701, 8.116, 7.197], [10.209, 9.089, 5.178], [2.05, 4.252, 10.583], [6.566, 2.494, 13.856], [6.171, 10.5, 5.745], [0.667, 1.459, 7.635], [8.706, 7.642, 8.674], [4.916, 2.712, 14.016], [4.251, 7.18, 10.038], [5.818, 1.536, 5.283], [7.659, 10.104, 5.169], [1.819, 3.884, 7.885], [4.148, 8.184, 5.833], [5.887, 1.155, 8.484], [1.2, 8.951, 5.893], [4.926, 4.071, 5.73], [9.696, 1.158, 8.225], [5.078, 9.391, 5.243], [10.234, 4.312, 9.431], [9.248, 4.556, 10.701], [1.77, 10.483, 5.905], [5.759, 2.565, 7.693], [9.674, 10.883, 19.761], [4.147, 3.35, 24.243], [0.147, 10.354, 22.654], [7.449, 8.182, 17.398], [5.224, 2.831, 20.041], [5.972, 8.968, 18.648], [6.813, 8.6, 23.14], [9.393, 5.173, 20.992], [4.15, 6.849, 24.242], [3.004, 1.601, 24.665], [8.389, 3.089, 19.749], [5.446, 8.599, 24.612], [1.266, 8.972, 20.93], [0.149, 6.852, 22.654], [5.397, 10.353, 22.656], [1.618, 2.443, 16.207], [0.194, 5.1, 24.609], [7.923, 3.35, 22.851], [7.925, 6.851, 22.849], [-0.547, 4.538, 19.245], [5.273, 5.64, 18.799], [-0.357, 6.904, 19.266], [-0.595, 3.522, 15.1], [2.007, 4.02, 17.594], [8.056, 5.571, 18.581], [2.372, 1.472, 21.012], [8.253, 5.101, 24.662], [3.405, 2.23, 15.271], [5.394, 3.352, 22.656], [3.005, 8.602, 24.664], [4.803, 10.532, 19.436], [2.189, 9.794, 18.627], [0.144, 3.35, 22.652], [9.399, 3.35, 24.239], [3.003, 5.101, 24.667], [3.378, 7.046, 15.42], [5.445, 5.1, 24.612], [9.401, 10.35, 24.243], [6.535, 7.864, 20.19], [9.398, 6.85, 24.24], [0.197, 1.602, 24.611], [6.672, 4.126, 19.382], [1.562, 5.101, 23.138], [2.675, 10.352, 22.852], [2.99, 10.074, 20.345], [5.397, 6.85, 22.655], [8.914, 8.613, 21.219], [6.967, 10.732, 18.045], [3.496, 5.111, 21.073], [8.255, 1.603, 24.667], [4.149, 10.351, 24.241], [6.812, 1.601, 23.141], [3.33, 2.702, 18.482], [8.461, 6.843, 20.57], [4.342, 6.123, 16.961], [3.792, 8.159, 20.232], [2.672, 3.352, 22.854], [2.676, 6.85, 22.852], [5.14, 1.66, 18.256], [5.445, 1.602, 24.614], [1.562, 1.6, 23.137], [4.806, 6.506, 20.638], [1.386, 8.457, 13.773], [7.924, 10.351, 22.858], [1.564, 8.601, 23.138], [2.68, 5.961, 18.108], [8.255, 8.598, 24.666], [0.196, 8.602, 24.61], [6.811, 5.101, 23.138], [4.408, 1.042, 16.47], [8.682, 1.474, 18.545], [3.197, 3.238, 20.482], [1.416, 4.041, 19.622], [3.727, 9.325, 15.255], [6.675, 6.809, 13.62], [7.108, 5.546, 14.68], [8.46, 3.178, 10.88], [8.547, 5.958, 15.698], [7.612, 6.462, 17.111], [4.371, 3.661, 11.854], [9.356, 0.884, 16.599], [6.189, 5.796, 16.213], [1.435, 7.784, 18.576], [10.305, 4.77, 11.939], [7.141, 3.988, 13.95], [-0.154, 2.323, 16.231], [7.198, 1.348, 14.767], [5.906, 3.632, 10.363], [1.124, 8.361, 16.457], [4.322, 8.186, 13.318], [-0.358, 9.776, 20.994], [0.513, 6.359, 14.747], [-0.355, 2.802, 17.956], [2.699, 6.375, 13.534], [0.651, 8.55, 12.031], [6.638, 2.873, 17.776], [-0.414, 5.134, 15.627], [2.164, 3.967, 13.125], [6.678, 8.82, 11.985], [4.646, 8.211, 17.358], [8.454, 8.57, 10.746], [7.885, 10.002, 15.73], [6.669, 5.375, 21.031], [2.931, 10.974, 14.415], [4.343, 5.496, 12.73]]}, "run_times": ["melt and quench of 2 cells with the learned potential PET-MAD, 64 runs (177 atoms): 2,208 to 4,843 s each on 4 vCPUs (AMD EPYC, Intel Xeon).", "r²SCAN relaxation, 127 runs (177 atoms): 506 to 12,526 s each on 16 vCPUs (AMD EPYC, Intel Xeon).", "HSE06 single point, 4 runs (177 atoms): 598 to 713 s each on 16 vCPUs (AMD EPYC).", "r²SCAN relaxation, with no result as it passed its time limit: 21,604 s on 16 vCPUs (AMD EPYC)."]}